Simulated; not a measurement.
{"formula": "Rb5Br4Cl", "space_group": "I4/mmm", "property": "orbital make-up of the electronic states", "method": {"name": "r²SCAN+rVV10, with Löwdin's projections of the states", "program": "our DFT code", "known_error": "In our tests on 61 crystals, our DFT code and VASP agreed within 0.05 eV on a centre and 1 point on a share nine times in ten, but another choice of orbitals often changes a share by 10 to 60% of itself, and typically moves a centre by 0.1 eV, or by 0.3 for an early metal's d and 0.7 for a metal's p."}, "notes": ["Our DFT code projects the states on free atoms' orbitals, made orthogonal by Löwdin's method, and our own script averages over energy, so counts and shares are approximate.", "A shell's centre is the mean energy of the middle 80% of its filled states, over all its element's atoms, and its marks are the means around their 10% and 90% points. Its count includes its share of the bonds, so a formally empty shell has one too.", "Energies are from the valence-band top, and states are counted down to −17 eV. A shell may have gaps between its marks, so its centre is a mean and needn't be a level. Weight in a distant band can pull a mark far out, and the centre too.", "The shares of the highest filled and the lowest empty state are means over any states that are degenerate with them. Those within 0.3 eV can differ, since a flatter band nearby can outweigh that state.", "These states are calculated without spin–orbit coupling, which would split Br 4p and Rb 4p.", "The remaining notes are on the crystal's structure and ground state.", "The gap of a halide in r²SCAN+rVV10 is typically 25 to 35% too narrow, by our tests."], "caution": "Some of these results are doubtful; see the notes after them.", "values": {"filled_shells": {"Rb 4p": {"electrons_per_atom": 6.0, "centre_eV": -8.68, "lower_mark_eV": -8.8, "upper_mark_eV": -8.6}, "Br 4p": {"electrons_per_atom": 5.8, "centre_eV": -0.39, "lower_mark_eV": -0.8, "upper_mark_eV": -0.2}, "Cl 3p": {"electrons_per_atom": 5.8, "centre_eV": -0.7, "lower_mark_eV": -0.9, "upper_mark_eV": -0.5}}, "shares_within_0.3_eV_of_the_valence_band_top_percent": {"Br 4p": 97, "Cl 3p": 1, "the rest": 2}, "shares_within_0.3_eV_of_the_conduction_band_bottom_percent": {"Br 4p": 1, "the rest": 98}, "shares_of_the_highest_filled_state_percent": {"Br 4p": 98, "the rest": 1}, "shares_of_the_lowest_empty_state_percent": {"the rest": 100}}, "structure": {"cell": {"a": 4.805, "c": 33.927}, "sites": [["Rb", "2a", 0, 0, 0], ["Rb", "4e", 0, 0, 0.2], ["Rb", "4e", 0, 0, 0.4027], ["Br", "4e", 0, 0, 0.0994], ["Br", "4e", 0, 0, 0.3011], ["Cl", "2b", 0, 0, 0.5]], "relaxed_in": "r²SCAN+rVV10", "starting_structure": "a calculated one from the Alexandria database"}, "ground_state": {"method": "r²SCAN+rVV10", "program": "our DFT code", "energy_above_hull_meV_per_atom": 8, "magnetic_order": "none"}, "notes_on_the_results": {"notes": ["The highest energy at which Rb 4p holds most of the states is −8.53 eV, and the next band begins 7.40 eV above that.", "The rest of the states lies in shells that aren't named, such as most elements' outer s, or in no orbital, as between the atoms. At the conduction-band bottom it is so large that the named shells are a poor description. Most metals' empty p shells aren't projected on, so their neighbours' counts and shares take in part of that weight."]}, "run_times": {"this_property": ["Our DFT code, r²SCAN+rVV10 single point with density of states (10 atoms, 6×6×6 k-mesh, 12×12×12 k-mesh for the density of states): 38 s on 16 vCPUs (Intel Xeon)."]}}